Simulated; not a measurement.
{"formula": "ZrS2", "space_group": "P-3m1", "property": "Seebeck coefficient against doping and temperature", "of": {"carriers": "holes"}, "method": {"name": "Boltzmann equation at a constant relaxation time, on HSE06's bands with spin–orbit coupling, as our own script fitted them to its levels and r²SCAN's", "program": "The DFT code and BoltzTraP2 26.3.1", "known_error": "In our only tests with gaps over 1 eV in r²SCAN, on three oxides and TiCoSb, whose gaps reach 2.2 eV, it fell short of all 14 measured coefficients, typically by a third."}, "notes": ["BoltzTraP2 interpolated the bands from 342 k-points that symmetry leaves distinct, and misses further points near the edges by about 2 meV.", "Each mass is that of one parabolic band with as many holes and the same conductivity or Seebeck coefficient.", "The values without an axis are for grains of all orientations side by side.", "While one sign of carrier conducts, the coefficient depends on how the relaxation time changes with energy, and not on its length. The second set of values has scattering in proportion to the density of states, which in doped crystals missed measurements by more, nearly always falling short, and sometimes had the wrong sign.", "Doping only moves the Fermi level in the static crystal's bands, which is crude at 10²¹ per cm³. Phonon drag and polarons are left out, and whether the crystal can be so doped or so heated isn't calculated.", "The remaining notes are on the crystal's structure and ground state.", "The gap in r²SCAN+rVV10 is typically 20 to 30% too narrow, by our tests."], "caution": "Some of these results are doubtful; see the notes after them.", "structure": {"cell": {"a": 3.674, "c": 5.86}, "sites": [["Zr", "1a", 0, 0, 0], ["S", "2d", "1/3", "2/3", 0.2462]], "relaxed_in": "r²SCAN+rVV10", "starting_structure": "a calculated one from the Materials Project"}, "values": {"net_doping_per_cm3": [1e+18, 1e+19, 1e+20, 1e+21], "seebeck_coefficient_microvolt_per_K": {"300 K": [573, 374, 176, 42], "600 K": [638, 440, 243, 88], "900 K": [690, 492, 296, 130]}, "seebeck_coefficient_with_scattering_by_density_of_states_microvolt_per_K": {"300 K": [569, 370, 169, 12], "600 K": [616, 418, 218, 40], "900 K": [649, 451, 252, 71]}, "seebeck_coefficient_by_axis_microvolt_per_K": {"a": {"300 K": [611, 413, 212, 67], "600 K": [690, 492, 294, 128], "900 K": [750, 552, 355, 173]}, "c": {"300 K": [564, 366, 167, 23], "600 K": [620, 422, 224, 55], "900 K": [658, 460, 263, 86]}}, "conductivity_over_relaxation_time_1e18_per_ohm_m_s": {"300 K": [0.036, 0.36, 3.6, 31], "600 K": [0.035, 0.35, 3.4, 31], "900 K": [0.033, 0.33, 3.3, 31]}, "conductivity_over_relaxation_time_by_axis_1e18_per_ohm_m_s": {"a": {"300 K": [0.0099, 0.1, 1.1, 20], "600 K": [0.014, 0.14, 1.4, 21], "900 K": [0.017, 0.17, 1.8, 23]}, "c": {"300 K": [0.088, 0.88, 8.5, 54], "600 K": [0.077, 0.77, 7.5, 51], "900 K": [0.066, 0.66, 6.4, 46]}}, "undoped_seebeck_coefficient_microvolt_per_K": {"900 K": -71}, "undoped_seebeck_coefficient_with_scattering_by_density_of_states_microvolt_per_K": {"900 K": 317}, "undoped_seebeck_coefficient_by_axis_microvolt_per_K": {"a": {"900 K": -582}, "c": {"900 K": 880}}, "undoped_conductivity_over_relaxation_time_1e18_per_ohm_m_s": {"900 K": 0.00066}, "undoped_conductivity_over_relaxation_time_by_axis_1e18_per_ohm_m_s": {"a": {"900 K": 0.00064}, "c": {"900 K": 0.00069}}, "undoped_carriers_of_each_sign_per_cm3": {"900 K": 9600000000000000.0}, "fermi_level_below_the_valence_band_top_eV": {"300 K": [-0.12, -0.06, 0.01, 0.21], "600 K": [-0.28, -0.16, -0.03, 0.2], "900 K": [-0.46, -0.28, -0.09, 0.17]}, "conductivity_mass_in_electron_masses": {"300 K": [0.78, 0.78, 0.79, 0.9], "600 K": [0.81, 0.81, 0.82, 0.9], "900 K": [0.85, 0.85, 0.85, 0.92]}, "seebeck_mass_in_electron_masses": {"300 K": [1.9, 1.8, 1.7, 1.4], "600 K": [1.5, 1.5, 1.5, 1.6], "900 K": [1.5, 1.5, 1.5, 1.7]}, "highest_power_factor_over_relaxation_time_1e10_W_per_m_K2_s": {"300 K": 11, "600 K": 24, "900 K": 52}, "doping_at_that_power_factor_per_cm3": {"300 K": 1e+20, "600 K": 3e+20, "900 K": 1e+21}, "seebeck_coefficient_at_that_power_factor_microvolt_per_K": {"300 K": 170, "600 K": 151, "900 K": 130}, "gap_of_these_bands_eV": 1.66}, "ground_state": {"method": "r²SCAN+rVV10", "program": "dft", "energy_above_hull_meV_per_atom": 0, "magnetic_order": "none"}, "notes_on_the_results": {"notes": ["The bands are r²SCAN's, corrected by a fit to HSE06's own levels at 72 k-points. Near the edges the fit misses a point that is left out of it by about 2 meV, on average.", "The bands have a gap of 1.66 eV, against a gap of 1.17 eV in r²SCAN with spin–orbit coupling.", "Within 0.3 eV of their top, the valence bands have maxima at Γ (one valley), at Γ (one valley, 0.16 eV lower) and at Γ (one valley, 0.27 eV lower).", "The undoped values hang on the gap, and the coefficient above all on the assumption that electrons and holes have the same relaxation time. At 900 K the two sets disagree even in its sign, so the bands alone don't settle it. At 900 K they hold only for a perfect crystal, since a real one's defects can outnumber so few carriers. At 900 K the coefficient can be tens of μV/K off, since the sums count no state over 18 kT from the Fermi level. At 300 and 600 K the gap is too wide for the sums to give them.", "The highest power factor is sought among the dopings of 10¹⁷ to 10²¹ per cm³ that give the coefficient the carriers' own sign, and leave the Fermi level within 0.5 eV of the gap. At 900 K it is still rising at one of those limits."]}, "run_times": {"this_property": ["r²SCAN single point, 2 runs (3 atoms): 1 s (144 k-points) and 2 s (700 k-points) on 4 vCPUs (AMD EPYC).", "r²SCAN single point with band energies, 2 runs (3 atoms, 144 k-points): 2 s (bands at 127 k-points) and 2 s (bands at 41 k-points) on 4 vCPUs (AMD EPYC).", "r²SCAN+SOC single point with band energies, 5 runs (3 atoms, 144 k-points): from 7 s (bands at 6 k-points) to 17 s (bands at 80 k-points) on 4 vCPUs, summing to 59 s.", "r²SCAN+SOC single point with band energies (3 atoms, 144 k-points, bands at 204 k-points): 11 s on 16 vCPUs (AMD EPYC).", "Gaussian-process model of a hybrid's correction to the bands, 3 runs: 1 to 2 s each on 4 vCPUs (AMD EPYC), summing to 5 s.", "HSE06+SOC single point with band energies, 2 runs (3 atoms, 144 k-points, light settings): 3.6 min (bands at 28 k-points) and 5.2 min (bands at 20 k-points) on 16 vCPUs (AMD EPYC).", "BoltzTraP2, band interpolation and Boltzmann transport (3 atoms, 5 bands, 342 irreducible k-points): 10 s on 4 vCPUs (AMD EPYC).", "BoltzTraP2, band interpolation and search for valleys (3 atoms, 5 bands, 342 irreducible k-points): 7 s on 4 vCPUs (AMD EPYC).", "Together these used 2.5 vCPU-hours."]}}